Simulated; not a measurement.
{"formula": "Pt12In3Al", "space_group": "P4/mmm", "property": "electric field gradients and quadrupole couplings", "method": {"name": "r²SCAN", "program": "dft", "known_error": "These runs use's own PAW data, which differ from the ground state's."}, "notes": ["The gradients are for atoms at rest. Vzz is the tensor's principal value of largest size. A coupling is the size of eQVzz/h, for the isotope's tabulated quadrupole moment Q (Stone, IAEA, INDC(NDS)-0833, 2021). A site's number counts its element's sites in the structure's order.", "Spin–orbit coupling is left out, which can move the gradients at and beside Pt and In. In our tests it moved some heavy elements' by next to nothing, and Bi's in Bi₂Se₃ by over half."], "caution": "Some of these results are doubtful; see the notes after them.", "values": {"sites": {"Pt1": {"Vzz_1e21_V_per_m2": -10.3, "asymmetry": 0.0, "Vzz_axis": "along c"}, "Pt2": {"Vzz_1e21_V_per_m2": -10.3, "asymmetry": 0.0, "Vzz_axis": "along c"}, "Pt3": {"Vzz_1e21_V_per_m2": -10.6, "asymmetry": 0.0, "Vzz_axis": "along c"}, "Pt4": {"Vzz_1e21_V_per_m2": -10.2, "asymmetry": 0.01, "Vzz_axis": "at right angles to c"}, "Pt5": {"Vzz_1e21_V_per_m2": -10.7, "asymmetry": 0.08, "Vzz_axis": "at right angles to c"}, "In1": {"Vzz_1e21_V_per_m2": null}, "In2": {"Vzz_1e21_V_per_m2": 1.18, "asymmetry": 0.0, "isotope": "115In", "quadrupole_coupling_size_MHz": 22.0, "highest_NQR_line_MHz": 3.67}, "Al": {"Vzz_1e21_V_per_m2": -0.39, "asymmetry": 0.0, "isotope": "27Al", "quadrupole_coupling_size_MHz": 1.37, "highest_NQR_line_MHz": 0.41}}}, "structure": {"cell": {"a": 3.983, "c": 15.946}, "sites": [["Pt", "1a", 0, 0, 0], ["Pt", "1b", 0, 0, 0.5], ["Pt", "2g", 0, 0, 0.255], ["Pt", "4i", 0, 0.5, 0.1271], ["Pt", "4i", 0, 0.5, 0.3831], ["In", "1c", 0.5, 0.5, 0], ["In", "2h", 0.5, 0.5, 0.2537], ["Al", "1d", 0.5, 0.5, 0.5]], "relaxed_in": "r²SCAN", "starting_structure": "a calculated one from the Alexandria database"}, "ground_state": {"method": "r²SCAN", "program": "dft", "energy_above_hull_meV_per_atom": 6, "magnetic_order": "none"}, "notes_on_the_results": {"notes": ["In 10²¹ V/m², Vzz comes out as +0.17 (asymmetry 0.00) at In1. That isn't given as a value, since it changes much with the k-points.", "By Löwdin's projections in the DFT code, Pt2's d orbitals hold 8.93 electrons, and dxy + dx²−y² − (dxz + dyz)/2 − dz² is +0.06, with z along the axis of Vzz; Pt3's d orbitals hold 9.03 electrons, and dxy + dx²−y² − (dxz + dyz)/2 − dz² is +0.06, with z along the axis of Vzz; Pt5's d orbitals hold 8.98 electrons, and dxy + dx²−y² − (dxz + dyz)/2 − dz² is +0.07, with z along the axis of Vzz. These counts move charge from anions to cations, so they compare only between sites with like neighbours, and to about 0.03 electron. A positive imbalance makes Vzz more positive, but uneven p orbitals, which aren't counted, often outweigh it.", "The gradient at Pt1, Pt2, Pt3, Pt4 and Pt5 is what is left of large parts that cancel.", "At In2 and Al, a coarser mesh of k-points may change the gradient by up to a quarter, or by 0.04 × 10²¹ V/m² where it is small.", "We haven't compared a gradient at Pt1, Pt2, Pt3, Pt4 and Pt5 with measurement, so the known error doesn't cover it."]}, "run_times": {"this_property": ["r²SCAN single point with electric field gradients (16 atoms, 768 k-points): 52 s on 4 vCPUs (Intel Xeon).", "r²SCAN single point with electric field gradients on a coarser k-mesh as a check (16 atoms, 392 k-points): 40 s on 4 vCPUs (Intel Xeon).", "r²SCAN single point (16 atoms, 864 k-points): 26 s on 16 vCPUs (AMD EPYC).", "Together these used 13 vCPU-minutes."]}}